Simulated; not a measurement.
{"material": "amorphous Hf₅₀Si₄₀Nb₁₀ oxide", "nominal_atomic_percent": {"Hf": 16.39, "Nb": 3.28, "O": 67.21, "Si": 13.11}, "how_its_cells_were_made": "The learned potential PET-MAD-S 1.6 cooled 6 melts of about 101 atoms (starting temperature 4000 to 4500 K) at 89 to 99 K/ps, with its pressure corrected to DFT's, to 45% of their starting temperature, and then to 300 K in a few ps. VASP, in r²SCAN+rVV10 without spin, then relaxed each glass's atoms and volume at 0 K. Springs kept the hot anions from pairing. So fast a quench leaves more disorder than a real glass has, and the composition may really crystallise or unmix.", "cell": "Number 3 of 6. One cell's values scatter about the glass's.", "atoms_in_the_cell": {"Hf": 16, "Nb": 4, "O": 68, "Si": 13}, "structure": {"method": "A learned potential's quench, last relaxed in r²SCAN+rVV10 by our DFT code.", "cubic_cell_side_angstrom": 10.834, "positions_angstrom": {"Hf": [[8.52, 2.28, 0.1], [4.73, 10.18, 3.88], [9.44, 8.98, 4.03], [7.21, 2.95, 8.03], [1.76, 10.52, 5.67], [8.88, 6.02, 2.39], [3.0, 2.77, 7.89], [0.44, 5.94, 7.72], [7.86, 5.58, 10.01], [6.85, 8.37, 0.98], [2.1, 2.71, 3.91], [7.25, 10.52, 6.24], [10.32, 1.24, 8.25], [3.34, 6.07, 5.04], [6.32, 7.33, 4.29], [9.7, 1.55, 3.85]], "Nb": [[5.38, 2.25, 10.39], [3.37, 10.04, 0.53], [10.67, 10.58, 0.77], [2.73, 3.98, 0.7]], "O": [[8.34, 7.0, 0.72], [4.35, 3.02, 6.25], [1.28, 6.29, 5.71], [3.51, 7.06, 6.84], [3.28, 0.78, 6.78], [9.05, 2.73, 8.87], [3.17, 9.49, 4.83], [10.69, 5.91, 1.47], [8.0, 7.82, 3.07], [9.59, 1.38, 1.86], [7.58, 1.52, 6.81], [10.55, 4.21, 6.99], [5.12, 5.31, 7.91], [7.73, 5.53, 4.14], [2.07, 2.76, 1.88], [4.42, 7.0, 3.53], [6.82, 2.32, 1.37], [6.33, 6.94, 10.06], [10.02, 9.55, 2.22], [10.26, 1.71, 6.24], [5.61, 0.66, 5.3], [7.04, 1.39, 9.81], [10.2, 6.94, 3.84], [1.81, 2.87, 6.05], [3.02, 4.38, 4.13], [0.06, 9.43, 10.1], [6.93, 3.82, 10.09], [2.88, 8.4, 1.46], [4.08, 10.77, 2.1], [0.84, 0.77, 4.23], [2.47, 4.91, 7.92], [2.56, 9.63, 9.63], [7.12, 6.96, 6.42], [5.37, 5.83, 5.43], [6.06, 9.07, 5.14], [2.77, 5.63, 1.57], [8.37, 7.99, 8.59], [1.14, 4.35, 10.54], [5.93, 3.65, 3.57], [9.77, 6.72, 6.77], [6.63, 9.8, 7.99], [3.46, 3.24, 9.94], [6.89, 4.05, 6.13], [4.98, 8.9, 10.69], [1.59, 0.06, 1.02], [7.54, 5.18, 8.06], [8.62, 8.87, 5.99], [10.05, 1.06, 10.34], [8.33, 2.93, 4.15], [7.77, 9.64, 10.59], [2.12, 7.06, 3.53], [3.64, 6.66, 9.56], [0.89, 10.17, 7.56], [0.1, 3.31, 4.31], [10.04, 5.77, 9.53], [3.52, 1.32, 4.29], [0.53, 8.83, 4.9], [4.84, 6.82, 1.18], [5.21, 2.46, 8.49], [1.15, 7.65, 8.45], [9.03, 10.5, 8.26], [9.27, 4.17, 0.43], [4.78, 3.64, 1.12], [4.38, 0.75, 10.6], [1.32, 1.95, 8.51], [8.63, 10.8, 4.45], [5.88, 8.95, 2.64], [7.14, 4.99, 1.66]], "Si": [[7.22, 4.01, 4.52], [1.19, 9.19, 8.88], [6.35, 5.52, 6.82], [4.3, 1.54, 5.73], [3.67, 6.04, 8.05], [6.19, 3.71, 1.97], [10.6, 5.1, 0.09], [3.4, 7.03, 2.18], [4.8, 7.29, 10.46], [7.91, 9.57, 8.96], [8.51, 7.61, 7.02], [0.81, 7.25, 4.48], [0.21, 3.12, 5.97]]}}, "density": {"method": "The volume that VASP's r²SCAN+rVV10 gave after the learned potential's quench.", "known_error": "It was 4% from the measured density (root mean square) in 45 oxide glasses and dense films.", "g_per_cm3": 6.11}, "thermal_conductivity": {"method": "Calculated by the harmonic theory of Allen and Feldman, in r²SCAN+rVV10 without spin, by our plane-wave PAW DFT code. That relaxed the cell's atoms again at its volume, to 0.003 eV/Å, and found its force constants by perturbation theory, at 500 eV and Γ. They were interpolated to 4×4×4 wavevectors, with the long-ranged forces of the Born charges. A mode's diffusivity sums its couplings to the others by the heat flux, and we gave that sum's delta function a Gaussian's standard deviation of 1.2 meV, which is four spacings of the lower half of the modes. The modes have Bose–Einstein statistics, and the structure is frozen at every temperature. Anharmonicity, the long free paths of sound waves, any electrons' heat and a film's interfaces are left out.", "known_error": "It usually reads low, and it failed its check on films. For about 55 bulk oxide glasses at room temperature, it gave a median 0.8 of the measured value, and 0.65 to 1.1 for eight in ten. About a quarter of those were measured as diffusivities, which we multiplied by our own heat capacities. For 19 oxide and nitride films the median was 0.8 too, but that range was 0.5 to 1.6, and it predicted the changes between one laboratory's films no better than assuming none. In–Zn and In–Ga–Zn oxides read 0.45 to 0.75, and no oxide of Hf or Zr could be checked. Other temperatures are nearly unchecked, and the cold values can be much lower still, as Si₃N₄'s was at 100 K.", "at_300_k_w_per_m_k": 0.674, "along_x_y_and_z_at_300_k_w_per_m_k": [0.71, 0.603, 0.708], "by_temperature_w_per_m_k": {"100 K": 0.343, "150 K": 0.466, "200 K": 0.556, "250 K": 0.623, "300 K": 0.674, "400 K": 0.742, "500 K": 0.783, "600 K": 0.809}}, "dielectric_response": {"method": "Perturbation theory in r²SCAN+rVV10 by our DFT code, on a shifted 2×2×2 mesh, with the ions' part from the harmonic modes at Γ. One soft mode can dominate that part in a cell.", "known_error": "These weren't themselves checked against measurements. In 356 oxide cells both constants were a median 2% above those of a method in VASP, whose static constant erred by about 25% against measured oxides. That one was 1.6 to 1.8 times too high for five of nine films with much La or Zr, and only 0.4 to 0.6 of the four highest measured constants, those of Nb₂O₅, SrTa₂O₆, LaLuO₃ and a bismuth borate.", "electronic_dielectric_constant": 3.65, "static_dielectric_constant": 13.6, "mean_born_charges_e": {"Hf": 4.9, "Nb": 5.75, "O": -2.17, "Si": 3.55}}, "run_times": ["r²SCAN+rVV10 relaxation, perturbation theory with a field and Allen–Feldman sums in our DFT code (101 atoms): 609 s on 16 vCPUs (AMD EPYC)."]}